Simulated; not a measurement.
{"series": "In through openings in monolayer GaSe", "what_changes": "the opening", "about": "These values are gathered from the members' own records, and the series may have further members that aren't given here. A pair of members is compared in the methods that have both. The methods disagree on it if two put it in opposite orders, each by more than any stated margin, and it's otherwise too close to tell if one is within that margin. Signs are counted likewise. A percentage is null where the mean size is within the margin. Agreement between methods doesn't show that they're right.", "quantities": [{"quantity": "the barrier for one neutral atom to pass through, from where it lands on the upper face (0 where it falls into the opening; a low one can hide a deep trap, as it leaves out the energy to get away), in eV", "methods_and_checks": ["Plane-wave PAW DFT in our DFT code, on a neutral, free-standing sheet. r²SCAN+rVV10 (in TaS₂ and NbS₂, rev-vdW-DF2) relaxed the minima and paths, which the learned potential PET-MAD-S 1.6 proposed, and the other functionals are single points at its structures. The barriers are unchecked, as we found no measured one for a metal's passage through a known opening. Against related measurements, mostly on supported sheets or bulk crystals, r²SCAN+rVV10 missed two of our marks. Taking a top under the free atom's energy plus 0.3 eV as passable, it gave 4 of 5 reported outcomes (3 of them inferred with DFT's help), but not the only one that was blocked, Au at bilayer silica. For K on graphene it gave a binding 46% (0.46 eV) stronger, and a height just over 7% lower, than those on graphite, against marks of 25% and 7%. It met our marks on 6 bond lengths in graphene's holes (1.2% off on average; 4 are EXAFS fits of N-doped carbon powders) and on adatoms' sites and magnetism (5 of 6 right, but not Co's site). The search can miss a lower path or minimum. A second one, with other random starts and twice the effort, moved 5 of 58 random cases' barriers by over 0.1 eV: one down by 0.4 eV (53%), and four up by 8 to 14%. Another learned potential led DFT to a barrier over 0.1 eV lower in 2 of 27 (by 4 to 5%), and to such a deeper minimum in 1 of 28 (by 7% of its binding). Cells about twice as large moved 10 barriers by 0.05 eV on average (1.5% of their mean, but 45% of the smallest), and their binding energies by up to 7%, though the cases that depend most on the k-mesh weren't among them. In 4 cases VASP, on the same structures, differed by up to 0.02 eV in the barrier (at most 8%) and up to 0.13 eV in the binding energy (29% of that one)."], "members": [{"member": "no defect", "r²SCAN+rVV10": 1.98, "HSE06+rVV10": 1.85, "rev-vdW-DF2": 2.37, "RPBE": 2.66}, {"member": "one Se vacancy in the upper face", "r²SCAN+rVV10": 1.8, "HSE06+rVV10": 1.77, "rev-vdW-DF2": 2.18, "RPBE": 2.51}], "agreement": {"margin": 0.1, "all methods": {"on_each_member's_sign": {"agree": 2, "disagree": 0}, "on_each_pair's_order": {"agree": 0, "disagree": 0, "too_close_to_tell": 1}}, "HSE06+rVV10 against r²SCAN+rVV10": {"on_each_member's_sign": {"agree": 2, "disagree": 0}, "on_each_pair's_order": {"agree": 0, "disagree": 0, "too_close_to_tell": 1}, "mean_difference": -0.08, "mean_absolute_difference_as_percent_of_the_mean_size": 4.2, "mean_absolute_difference_in_changes_between_members_as_percent_of_their_mean_size": 55.6}, "rev-vdW-DF2 against r²SCAN+rVV10": {"on_each_member's_sign": {"agree": 2, "disagree": 0}, "on_each_pair's_order": {"agree": 1, "disagree": 0}, "mean_difference": 0.385, "mean_absolute_difference_as_percent_of_the_mean_size": 20.4, "mean_absolute_difference_in_changes_between_members_as_percent_of_their_mean_size": 5.6}, "RPBE against r²SCAN+rVV10": {"on_each_member's_sign": {"agree": 2, "disagree": 0}, "on_each_pair's_order": {"agree": 1, "disagree": 0}, "mean_difference": 0.695, "mean_absolute_difference_as_percent_of_the_mean_size": 36.8, "mean_absolute_difference_in_changes_between_members_as_percent_of_their_mean_size": 16.7}}}, {"quantity": "the atom's binding energy in the deepest minimum that was found at the opening with the sheet's atoms in their places, from the free atom (positive where it binds), in eV", "methods_and_checks": ["Plane-wave PAW DFT in our DFT code, on a neutral, free-standing sheet. r²SCAN+rVV10 (in TaS₂ and NbS₂, rev-vdW-DF2) relaxed the minima and paths, which the learned potential PET-MAD-S 1.6 proposed, and the other functionals are single points at its structures. The barriers are unchecked, as we found no measured one for a metal's passage through a known opening. Against related measurements, mostly on supported sheets or bulk crystals, r²SCAN+rVV10 missed two of our marks. Taking a top under the free atom's energy plus 0.3 eV as passable, it gave 4 of 5 reported outcomes (3 of them inferred with DFT's help), but not the only one that was blocked, Au at bilayer silica. For K on graphene it gave a binding 46% (0.46 eV) stronger, and a height just over 7% lower, than those on graphite, against marks of 25% and 7%. It met our marks on 6 bond lengths in graphene's holes (1.2% off on average; 4 are EXAFS fits of N-doped carbon powders) and on adatoms' sites and magnetism (5 of 6 right, but not Co's site). The search can miss a lower path or minimum. A second one, with other random starts and twice the effort, moved 5 of 58 random cases' barriers by over 0.1 eV: one down by 0.4 eV (53%), and four up by 8 to 14%. Another learned potential led DFT to a barrier over 0.1 eV lower in 2 of 27 (by 4 to 5%), and to such a deeper minimum in 1 of 28 (by 7% of its binding). Cells about twice as large moved 10 barriers by 0.05 eV on average (1.5% of their mean, but 45% of the smallest), and their binding energies by up to 7%, though the cases that depend most on the k-mesh weren't among them. In 4 cases VASP, on the same structures, differed by up to 0.02 eV in the barrier (at most 8%) and up to 0.13 eV in the binding energy (29% of that one)."], "members": [{"member": "no defect", "r²SCAN+rVV10": 0.8, "HSE06+rVV10": 0.83, "rev-vdW-DF2": 0.94, "RPBE": 0.43}, {"member": "one Se vacancy in the upper face", "r²SCAN+rVV10": 2.05, "HSE06+rVV10": 2.07, "rev-vdW-DF2": 1.87, "RPBE": 1.31}], "agreement": {"margin": 0.1, "all methods": {"on_each_member's_sign": {"agree": 2, "disagree": 0}, "on_each_pair's_order": {"agree": 1, "disagree": 0}}, "HSE06+rVV10 against r²SCAN+rVV10": {"on_each_member's_sign": {"agree": 2, "disagree": 0}, "on_each_pair's_order": {"agree": 1, "disagree": 0}, "mean_difference": 0.025, "mean_absolute_difference_as_percent_of_the_mean_size": 1.8, "mean_absolute_difference_in_changes_between_members_as_percent_of_their_mean_size": 0.8}, "rev-vdW-DF2 against r²SCAN+rVV10": {"on_each_member's_sign": {"agree": 2, "disagree": 0}, "on_each_pair's_order": {"agree": 1, "disagree": 0}, "mean_difference": -0.02, "mean_absolute_difference_as_percent_of_the_mean_size": 11.2, "mean_absolute_difference_in_changes_between_members_as_percent_of_their_mean_size": 25.6}, "RPBE against r²SCAN+rVV10": {"on_each_member's_sign": {"agree": 2, "disagree": 0}, "on_each_pair's_order": {"agree": 1, "disagree": 0}, "mean_difference": -0.555, "mean_absolute_difference_as_percent_of_the_mean_size": 38.9, "mean_absolute_difference_in_changes_between_members_as_percent_of_their_mean_size": 29.6}}}]}